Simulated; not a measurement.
{"formula": "K2Ag2PuTe4", "space_group": "C2/m", "property": "altermagnetism and spin splitting", "method": {"name": "r²SCAN+rVV10", "program": "dft", "known_error": "Its classing of a given order agreed with a second analysis for all 137 antiferromagnets in our tests, so it is as sure as the calculated order and structure."}, "notes": ["These values belong to the calculated collinear order, which may well not be the real one, and another order would have others.", "The values leave out spin–orbit coupling.", "The remaining notes are on the crystal's structure and ground state.", "A partly filled 5f shell has several states in r²SCAN, and a calculation can end in one that is up to 0.1 eV per atom above the lowest, with another gap and another ranking of the magnetic orders.", "The moments on plutonium are the spins alone, without the orbital moment, which opposes the spin and is usually as large or larger. The real moments on plutonium, and their order, may be quite different, or they may vanish. With five 5f electrons plutonium's real moment is about 1 μB at most, and with six it is zero, so a larger spin here doesn't mean a larger real moment.", "The ground state's band edges weren't searched for again with spin–orbit coupling, so its gap with that may be too wide. The ground state's two gaps alone don't show whether spin–orbit coupling has inverted the bands.", "r²SCAN+rVV10 can choose the wrong magnetic order, or give one to a crystal that really has none."], "caution": "The crystal's structure or ground state is in some doubt; see the notes after the results.", "structure": {"cell": {"a": 16.191, "b": 4.457, "c": 8.362, "beta": 110.42}, "sites": [["K", "4i", 0.1327, 0, 0.5733], ["Ag", "4i", 0.3154, 0, 0.0129], ["Pu", "2a", 0, 0, 0], ["Te", "4i", 0.1987, 0, 0.2057], ["Te", "4i", 0.4881, 0, 0.2475]], "relaxed_in": "r²SCAN+rVV10", "starting_structure": "a calculated one from the Alexandria database"}, "values": {"is_altermagnet": false, "largest_spin_moment_within_a_sphere_μB": 4.68}, "ground_state": {"method": "r²SCAN+rVV10", "program": "dft", "energy_above_hull_meV_per_atom": 0, "magnetic_order": "antiferromagnetic"}, "notes_on_the_results": {"notes": ["In the calculated order, spins are opposed in all of the Pu–Pu pairs at 4.46 Å. The real crystal's pattern can be another.", "It isn't an altermagnet, since a translation takes one spin's atoms to the other's, which makes the two spins' bands the same at every k-point. None of the orders that were searched is one.", "The remaining notes are on the crystal's structure and ground state.", "In r²SCAN+rVV10, a gap as narrow as this crystal's is often half the real one, or less."]}}